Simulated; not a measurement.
{"formula": "Ca3MoO6", "space_group": "C2/m", "property": "relaxed structure and formation energy", "method": {"name": "r²SCAN", "program": "dft", "known_error": "On oxides and halides in our tests, it missed measured formation enthalpies by 0.07 eV per atom and volumes by 1% on average. Its competing phases and elements may have used any of our builds. Put on one zero, their energies agreed within 0.13 meV per atom in nine of ten, but about one magnetic run in fifty ended in another state."}, "notes": ["A learned potential took the relaxation's first steps, and DFT finished it. No distortion of lower symmetry was looked for, except any that an order of spins or orbitals brings, so the crystal may be unstable against one.", "The hull is built from a list of measured and predicted phases of these elements, in the same method. Most of those were relaxed by a learned potential and then loosely by DFT, which in a few left the potential's cell as it was.", "In our tests the cohesive energies of 22 transition metals missed by 0.4 eV per atom on average, and a compound carries its elements' errors in proportion.", "A label such as Ca1 counts that element's sites, in the structure's order.", "The formation energy is relative to fcc Ca, bcc Mo and O₂ molecules.", "The gap in r²SCAN is typically 20 to 30% too narrow, by our tests."], "structure": {"cell": {"a": 9.689, "b": 5.7, "c": 5.658, "beta": 123.59}, "sites": [["Ca", "2a", 0, 0, 0], ["Ca", "4i", 0.2466, 0, 0.7164], ["Mo", "2d", 0, 0.5, 0.5], ["O", "4i", 0.2816, 0, 0.1576], ["O", "8j", 0.0704, 0.2651, 0.3455]], "relaxed_in": "r²SCAN", "before_relaxation": {"source": "a calculated one from the Alexandria database", "space_group": "C2/m", "cell": {"a": 9.83, "b": 5.789, "c": 5.704, "beta": 123.54}, "sites": [["Ca", "2a", 0, 0, 0], ["Ca", "4i", 0.2474, 0, 0.7145], ["Mo", "2d", 0, 0.5, 0.5], ["O", "4i", 0.2818, 0, 0.1538], ["O", "8j", 0.0718, 0.2647, 0.3458]]}}, "values": {"formation_energy_eV_per_atom": -2.897, "energy_above_hull_meV_per_atom": 44, "cohesive_energy_eV_per_atom": 5.79, "band_gap_eV": 2.71, "gap_is_direct": false, "least_direct_gap_eV": 2.73, "density_g_per_cm3": 3.98, "volume_Å3_per_atom": 13.02, "magnetic_order": "none", "dimensions_of_bonding": 3, "is_polar": false, "nearest_neighbours_Å": {"Mo–O": 1.92, "Ca–O": 2.26}, "neighbours": {"Ca1": "6 O (4 at 2.26 and 2 at 2.36 Å) [CaO₆ octahedron, angles 84 to 96°]", "Ca2": "7 O (5 at 2.33 to 2.40 and 2 at 2.99 Å) [2 more O at 3.26 Å]", "Mo": "6 O at 1.92 Å [MoO₆ octahedron]", "O1": "1 Mo at 1.92 Å and 4 Ca (1 at 2.33, 1 at 2.36 and 2 at 2.99 Å)", "O2": "1 Mo at 1.92 Å and 3 Ca (1 at 2.26, 1 at 2.37 and 1 at 2.40 Å)"}, "shortest_distances_of_other_pairs_Å": {"Ca–Mo": 3.29, "Ca–Ca": 3.38}, "lowest_mixture_of_other_formulas": [{"formula": "CaMoO4", "space_group": "I4_1/a", "share_of_atoms": 0.6, "formation_energy_eV_per_atom": -2.755, "structure_is_from": "the Materials Project"}, {"formula": "CaO", "space_group": "Fm-3m", "share_of_atoms": 0.4, "formation_energy_eV_per_atom": -3.219, "structure_is_from": "the Materials Project"}], "energy_above_that_mixture_meV_per_atom": 43}, "notes_on_the_results": {"notes": ["Through its 6 O, Ca1 shares edges with 6 Ca, and corners with 2 Ca (Ca–O–Ca 98°) and 6 Mo. Through its 7 O, Ca2 shares edges with 7 Ca and 3 Mo, and corners with 3 Ca and 1 Mo. Through its 6 O, Mo shares edges with 6 Ca, and corners with 8 Ca.", "The crystal lies 44 meV per atom above another structure of this formula, one from Alexandria in space group R-3. That structure has a formation energy of −2.941 eV per atom and 13.8 Å³ per atom, and is listed with 20 atoms in its primitive cell. On its own mesh of k-points, that structure's gap is 3.0 eV in r²SCAN.", "No moments survive from a start with parallel spins.", "The band gap is indirect, from a point near k = (0.67, 0.25, 0) to the zone-boundary point k = (1, 0, 0). The least direct gap lies at the zone-boundary point k = (1, 0, 0). Here k is in the reciprocal axes of the conventional cell."]}, "run_times": {"relaxation_and_ground_state": ["The learned potential PET-MAD, first guess at the structure, which DFT may not use (10 atoms): 11 s on 4 vCPUs (AMD EPYC).", "r²SCAN single point, 2 runs (10 atoms): 8 s (4×4×4 k-mesh, spin-polarised) and 18 s (300 k-points) on 4 vCPUs (AMD EPYC).", "r²SCAN relaxation (10 atoms, 4×4×4 k-mesh, 5 steps): 9 s on 4 vCPUs (AMD EPYC).", "r²SCAN single point with band energies, 2 runs (10 atoms, 4×4×4 k-mesh): 8 s (bands at 31 k-points) and 13 s (bands at 115 k-points) on 4 vCPUs (AMD EPYC).", "Together these used 4.5 vCPU-minutes."]}}